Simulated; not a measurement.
{"formula": "Ni2RhPt", "space_group": "I-4m2", "property": "orbital make-up of the electronic states", "method": {"name": "r²SCAN, with Löwdin's projections of the states", "program": "our DFT code", "known_error": "In our tests on 61 crystals, our DFT code and VASP agreed within 0.05 eV on a centre and 1 point on a share nine times in ten, but another choice of orbitals often changes a share by 10 to 60% of itself, and typically moves a centre by 0.1 eV, or by 0.3 for an early metal's d and 0.7 for a metal's p."}, "notes": ["Our DFT code projects the states on free atoms' orbitals, made orthogonal by Löwdin's method, and our own script averages over energy, so counts and shares are approximate.", "A shell's centre is the mean energy of the middle 80% of its filled states, over all its element's atoms, and its marks are the means around their 10% and 90% points. Its count includes its share of the bonds, so a formally empty shell has one too.", "Energies are from the Fermi level, and states are counted down to −12 eV. A shell may have gaps between its marks, so its centre is a mean and needn't be a level. Weight in a distant band can pull a mark far out, and the centre too.", "Densities of states are of both spins, and are converged to about 5%, except beside narrow peaks and in dips. Those at the Fermi level are averaged over about 0.1 eV, so beside a steep edge they take in its tail.", "The rest of the states lies in shells that aren't named, such as most elements' outer s, or in no orbital, as between the atoms. Most metals' empty p shells aren't projected on, so their neighbours' counts and shares take in part of that weight.", "These states are calculated without spin–orbit coupling, which would split Pt 5d.", "The remaining notes are on the crystal's structure and ground state.", "The magnetic orders were compared without spin–orbit coupling, which is strong on Rh, and can change which is lowest.", "r²SCAN can give a metal moments that are too large, or that the real one lacks, and can choose the wrong order."], "structure": {"cell": {"a": 3.678, "c": 7.558}, "sites": [["Ni", "2a", 0, 0, 0], ["Ni", "2c", 0, 0.5, 0.25], ["Rh", "2b", 0, 0, 0.5], ["Pt", "2d", 0, 0.5, 0.75]], "relaxed_in": "r²SCAN", "starting_structure": "a calculated one from the Alexandria database"}, "values": {"filled_shells": {"Ni 3d": {"electrons_per_atom": 8.7, "centre_eV": -2.1, "lower_mark_eV": -4.3, "upper_mark_eV": -0.6}, "Rh 4d": {"electrons_per_atom": 8.3, "centre_eV": -2.92, "lower_mark_eV": -5.6, "upper_mark_eV": -0.6}, "Pt 5d": {"electrons_per_atom": 9.0, "centre_eV": -3.91, "lower_mark_eV": -5.8, "upper_mark_eV": -1.0}}, "states_at_the_fermi_level_per_eV_per_atom": 0.89, "mean_states_per_eV_per_atom_in_ranges_from_the_fermi_level": {"−1.5 to 0 eV": 1.67, "−0.3 to 0 eV": 1.06, "0 to 0.3 eV": 0.79, "0 to 1.5 eV": 0.73}, "shares_at_the_fermi_level_percent": {"Ni 3d": 63, "Rh 4d": 19, "Pt 5d": 11, "the rest": 7}, "states_at_the_fermi_level_per_eV_per_atom_of_its_element": {"Ni 3d": 1.12, "Rh 4d": 0.66, "Pt 5d": 0.4}}, "ground_state": {"method": "r²SCAN", "program": "our DFT code", "energy_above_hull_meV_per_atom": 20, "magnetic_order": "ferromagnetic"}, "notes_on_the_results": {"notes": ["Within 1.5 eV of the Fermi level the density of states, per eV and atom and averaged over about 0.1 eV, is highest (2.47) at the lower end of that range. Within 1.5 eV of the Fermi level it is lowest (0.28) at the upper end of that range."]}, "run_times": {"this_property": ["Our DFT code, r²SCAN single point with density of states (4 atoms, 11×11×11 k-mesh, 20×20×20 k-mesh for the density of states, spin-polarised): 37 s on 16 vCPUs (AMD EPYC)."]}}